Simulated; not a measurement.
{"formula": "CsMg2Hg2As3", "space_group": "P-4m2", "property": "band gap", "method": {"name": "HSE06, without phonons or spin–orbit coupling, but for the values that name the coupling", "program": "dft", "known_error": "In our tests on 27 semiconductors to which it gave under 1 eV, HSE06 missed the measured gap by 0.2 eV on average."}, "notes": ["The change that spin–orbit coupling makes to the gap is from HSE06 made self-consistent with it.", "In our tests on 16 gaps under 4 eV, HSE06 with the coupling was 0.2 eV narrower than measured on average, and it can be 1 eV narrower in an ionic crystal."], "values": {"band_gap_eV": 0.89, "gap_type": "direct", "valence_top_at": "Γ", "conduction_bottom_at": "Γ", "least_direct_gap_eV": 0.89, "band_gap_with_spin_orbit_eV": 0.81, "least_direct_gap_with_spin_orbit_eV": 0.81}, "structure": {"cell": {"a": 4.459, "c": 10.755}, "sites": [["Cs", "1a", 0, 0, 0], ["Mg", "2g", 0, 0.5, 0.3434], ["Hg", "2g", 0, 0.5, 0.6684], ["As", "1d", 0, 0, 0.5], ["As", "2f", 0.5, 0.5, 0.201]], "relaxed_in": "r²SCAN+rVV10", "starting_structure": "a calculated one from the Open Quantum Materials Database"}, "ground_state": {"method": "r²SCAN+rVV10", "program": "dft", "energy_above_hull_meV_per_atom": 58, "band_gap_eV": 0.6, "band_gap_with_spin_orbit_eV": 0.53, "magnetic_order": "none"}, "run_times": {"this_property": ["HSE06 single point with band energies (8 atoms, 72 k-points, bands at 1 k-point): 27 s on 16 vCPUs (Intel Xeon).", "HSE06 single point (8 atoms, 16 k-points): 7 s on 16 vCPUs (AMD EPYC).", "HSE06+SOC single point (8 atoms, 16 k-points): 35 s on 16 vCPUs (Intel Xeon).", "Together these used 18 vCPU-minutes."]}}